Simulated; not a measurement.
{"formula": "NiCu3", "space_group": "Pm-3m", "property": "electron–phonon coupling and superconductivity", "method": {"name": "Harmonic phonons and their coupling to the electrons by linear response in r²SCAN, without spin–orbit coupling, and then the isotropic Eliashberg equations, with an assumed μ* of 0.13, the conventional value (arXiv:cond-mat/9604124), which we take at the phonons' root mean square energy", "program": "dft", "known_error": "In our tests on 39 superconductors it gave 0.3 to 5.5 times the measured transition temperature, and typically 1.3 times, on 20 its λ was typically 1.5 times the value inferred from experiment, and a few metals that hardly superconduct, or don't, got transitions of up to 12 K."}, "notes": ["The mesh of phonons stands for a supercell 12 Å wide. The electrons' smearing of 0.4 eV, with which the phonons were calculated, can hide a weak charge-density wave.", "A transition temperature of zero means that none was found down to 0.1 K."], "values": {"electron_phonon_coupling_lambda": 0.1, "lambda_by_the_element_that_moves": {"Ni": 0.02, "Cu": 0.08}, "three_lowest_branches_share_of_lambda_percent": 36, "most_strongly_coupled_share_of_the_zone_that_gives_half_of_lambda_percent": 43, "superconducting_temperature_K": 0.0, "superconducting_temperature_at_other_mu_star_K": {"0.10": 0, "0.16": 0}, "superconducting_temperature_anisotropic_K": 0.0, "sommerfeld_coefficient_with_phonon_enhancement_mJ_per_K2_per_mol_of_formula_units": 4.8, "states_of_both_spins_at_fermi_level_per_eV_per_atom": 0.46, "plasma_energy_eV": 6.2, "root_mean_square_fermi_speed_1e6_m_per_s": 0.6, "coupling_weighted_logarithmic_mean_phonon_energy_meV": 18, "coupling_weighted_root_mean_square_phonon_energy_meV": 22, "lambda_times_mean_square_phonon_energy_meV2": 51, "phonon_energy_below_which_half_of_lambda_lies_meV": 21, "highest_phonon_energy_meV": 35}, "structure": {"cell": {"a": 3.544}, "sites": [["Ni", "1a", 0, 0, 0], ["Cu", "3c", 0, 0.5, 0.5]], "relaxed_in": "r²SCAN", "starting_structure": "an ordered model of a disordered alloy, made by putting other elements into a structure from the Materials Project or the Crystallography Open Database and relaxing it with the learned potential PET-OMat"}, "ground_state": {"method": "r²SCAN", "program": "dft", "energy_above_hull_meV_per_atom": 32, "magnetic_order": "none"}, "notes_on_the_results": {"notes": ["With an eighth of the points on the mesh for the Fermi surface, λ comes out 7% lower. That is usually mostly the coarser mesh's own error, and no error bar. The full mesh's density of states is within 3% of the converged one. The phonons' own mesh wasn't refined.", "The remaining notes are on the crystal's structure and ground state.", "Another structure of this formula, one built by analogy with a form of PdCu₃, in space group P4/mmm, lies 6 meV per atom below the crystal."]}, "run_times": {"this_property": ["r²SCAN single point (4 atoms, 256 k-points): 5 s on 4 vCPUs (Intel Xeon).", "r²SCAN relaxation, 2 runs (4 atoms): 6 s (864 k-points, 3 steps) and 10 s (4,394 k-points, 2 steps) on 4 vCPUs (AMD EPYC).", "r²SCAN DFPT electron–phonon coupling with its ground state, Boltzmann resistivity and Eliashberg equations (4 atoms, 864 k-points, 32-point q-mesh, 16,384-point fine k- and q-mesh): 13 min on 16 vCPUs (AMD EPYC).", "Together these used 3.6 vCPU-hours."]}}